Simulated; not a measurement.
{"formula": "CeCu4Al8", "space_group": "I4/mmm", "property": "orbital make-up of the electronic states", "method": {"name": "r²SCAN, with Löwdin's projections of the states", "program": "our DFT code", "known_error": "In our tests on 61 crystals, our DFT code and VASP agreed within 0.05 eV on a centre and 1 point on a share nine times in ten, but another choice of orbitals often changes a share by 10 to 60% of itself, and typically moves a centre by 0.1 eV, or by 0.3 for an early metal's d and 0.7 for a metal's p."}, "notes": ["Our DFT code projects the states on free atoms' orbitals, made orthogonal by Löwdin's method, and our own script averages over energy, so counts and shares are approximate.", "A shell's centre is the mean energy of the middle 80% of its filled states, over all its element's atoms, and its marks are the means around their 10% and 90% points. Its count includes its share of the bonds, so a formally empty shell has one too.", "Energies are from the Fermi level, and states are counted down to −12 eV, or −17 for Ce 5d and Al 3p. A shell may have gaps between its marks, so its centre is a mean and needn't be a level. Weight in a distant band can pull a mark far out, and the centre too.", "Densities of states are of both spins, and are converged to about 5%, except beside narrow peaks and in dips. Those at the Fermi level are averaged over about 0.1 eV, so beside a steep edge they take in its tail.", "The rest of the states lies in shells that aren't named, such as most elements' outer s, or in no orbital, as between the atoms. Most metals' empty p shells aren't projected on, so their neighbours' counts and shares take in part of that weight.", "The d shell of Ce is wide enough to take in part of the neighbours' states, so its weight in the filled states and at the Fermi level can be too high.", "These states are calculated without spin–orbit coupling, which would split Ce 4f.", "The remaining notes are on the crystal's structure and ground state.", "r²SCAN leaves the 4f electron of trivalent Ce at the Fermi level, which can make an insulator a metal. A partly filled 4f shell has several states in r²SCAN, and a calculation can end in one that is up to 0.1 eV per atom above the lowest.", "r²SCAN can give a metal moments that are too large, or that the real one lacks, and can choose the wrong order."], "caution": "The crystal's structure or ground state is in some doubt; see the notes after the results.", "structure": {"cell": {"a": 8.811, "c": 5.119}, "sites": [["Ce", "2a", 0, 0, 0], ["Cu", "8f", 0.25, 0.25, 0.25], ["Al", "8i", 0.3487, 0, 0], ["Al", "8j", 0.2785, 0.5, 0]], "relaxed_in": "r²SCAN", "starting_structure": "a calculated one from the Materials Project"}, "values": {"filled_shells": {"Ce 5d": {"electrons_per_atom": 2.9, "centre_eV": -2.91, "lower_mark_eV": -6.8, "upper_mark_eV": -0.6}, "Ce 4f": {"electrons_per_atom": 1.1, "centre_eV": -0.35, "lower_mark_eV": -1.8, "upper_mark_eV": -0.1}, "Cu 3d": {"electrons_per_atom": 9.7, "centre_eV": -4.25, "lower_mark_eV": -5.3, "upper_mark_eV": -3.1}, "Al 3p": {"electrons_per_atom": 2.3, "centre_eV": -4.25, "lower_mark_eV": -8.5, "upper_mark_eV": -1.1}}, "states_at_the_fermi_level_per_eV_per_atom": 0.29, "mean_states_per_eV_per_atom_in_ranges_from_the_fermi_level": {"−1.5 to 0 eV": 0.3, "−0.3 to 0 eV": 0.38, "0 to 0.3 eV": 0.34, "0 to 1.5 eV": 0.71}, "shares_at_the_fermi_level_percent": {"Al 3p": 34, "Ce 4f": 22, "Ce 5d": 12, "Cu 3d": 7, "the rest": 25}, "states_at_the_fermi_level_per_eV_per_atom_of_its_element": {"Ce 5d": 0.45, "Ce 4f": 0.83, "Cu 3d": 0.068, "Al 3p": 0.16}}, "ground_state": {"method": "r²SCAN", "program": "our DFT code", "energy_above_hull_meV_per_atom": 0, "magnetic_order": "antiferromagnetic", "kind_of_order_is_decided_in_this_method": false}, "notes_on_the_results": {"notes": ["Within 1.5 eV of the Fermi level the density of states, per eV and atom and averaged over about 0.1 eV, is highest (1.27) at the upper end of that range. Within 1.5 eV of the Fermi level it is lowest (0.25) at −1.20 eV.", "The remaining notes are on the crystal's structure and ground state.", "The magnetic order is undecided, since the lowest states are too close to rank with confidence."]}, "run_times": {"this_property": ["Our DFT code, r²SCAN single point with density of states (26 atoms, 192 k-points, 1,176-point k-mesh for the density of states, spin-polarised): 2.4 min on 16 vCPUs (AMD EPYC)."]}}